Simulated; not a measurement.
{"property": "capture of carriers at a defect's level", "host": "monoclinic HfO₂", "formula": "HfO2", "space_group": "P2_1/c", "defect": "Al on a site of Hf next to Ca on a site of Hf", "symbol": "Al_Hf–Ca_Hf", "level": "(-1/-2)", "series": ["Capture at the levels of Al_Hf–Ca_Hf in monoclinic HfO₂", "Capture at the (-1/-2) level of Al_Hf in monoclinic HfO₂, alone and with a neighbouring defect", "Capture at the (-1/-2) level of Ca_Hf in monoclinic HfO₂, alone and with a neighbouring defect"], "method": "Every value is calculated by DFT, and not measured, in our plane-wave PAW DFT code. Each is under its method's name: the screened hybrid HSE06; DD-r²SCAN, which is r²SCAN with a share of 1/ε∞ = 0.22 of unscreened exact exchange; the middle-range hybrid HISS; or plain r²SCAN, whose gap is too narrow. The cell has 144 sites, on r²SCAN's lattice, with one mean-value k-point and smooth cutoffs centred on 510 eV (HSE06 and HISS) and 540 eV (DD-r²SCAN and r²SCAN). Each charge's start came from a search of many sites, shapes and spins in r²SCAN and HSE06, on an earlier build. HSE06 relaxed those starts. To find two states that a downhill path joins, one charge's structure is then given the other charge and relaxed. Each method relaxed both states at those spins, and followed each along the line through the minima, with closed shells kept unpolarised. Lower electronic states were searched for at both minima's structures, and not at the other points. The points take a looser SCF tolerance than the default, which moved a test's energy by under 0.2 meV. Where the carrier leaves its orbital on the defect, the difference of the two curves is extended as a straight line. Levels have Kumagai and Oba's correction (Phys. Rev. B 89, 195205), and count from that method's own band edges. The ions beyond the cell are added, as a second vibration that a point charge displaces, to the relaxation energies, Huang–Rhys factors, light, barriers and cross-sections. Cross-sections follow Alkauskas, Yan and Van de Walle (Phys. Rev. B 90, 075202), on each method's anharmonic curves. All take HSE06's electron–phonon coupling with the bands within 26 meV of the edge, uncorrected for the cell's charge, and a point charge's Sommerfeld factor at HSE06's harmonic mean mass. That analysis is by our own code. There is no spin–orbit coupling, dispersion term, vibrational entropy or narrowing of the gap by vibrations.", "lab_check": {"result": "This kind missed most of the marks that were set before it was compared with measurements. Only its levels passed. The figures are HSE06's, mostly for Si, Ge and GaN, and no gate oxide or silicon nitride was checked.", "levels": "Passed in HSE06 and DD-r²SCAN, and missed in the other two. 55 of 57 were found, and missed by 0.13 eV on average (10% of the gap), and by up to 0.67. DD-r²SCAN's missed by 0.13, HISS's by 0.18 and r²SCAN's by 0.28. Differences within a host missed by 0.14 eV, which is 90% of their mean size, though those over 0.2 eV had the right sign in 93% of pairs. The only three in oxides (Ga₂O₃ and ZnO) were all about 0.4 eV too shallow (34 to 71% of their depth). HSE06's gaps of GaN and AlN are 8% too narrow, and the other hybrids' 5 to 16% too wide. Oxides' gaps may be further off.", "relaxation_energies": "Missed. 20 were too large by 0.17 eV on average (53% of the measured mean), as an offset and not a factor, and the other hybrids' were larger still. In GaN about 0.07 eV of that comes from how the measured ones are defined. Changes within a host were good to 28%, and those over 0.1 eV had the right sign in 96% of pairs. Ten phonon energies were 37% too low, largely as they leave out the ions beyond the cell.", "light": "Missed. All 16 energies were too low, by 0.45 eV on average (17%; DD-r²SCAN's missed by 12% and HISS's by 11%) and by up to 1.3 in ZnO, though changes over 0.2 eV within a host all had the right sign. Ten widths in GaN were within 11% on average, but their order was unreliable.", "cross_sections": "Missed badly. 30 of 44 got a value. The 16 that release under three times their relaxation energy were off by a median factor of 10, and by up to 10⁵. The other 14 were off by a median factor of about 6,000, and by up to 10¹⁰ or more, nearly all too low, as were all 7 at attractive centres.", "barriers": "Missed. The cross-sections' own had a value for only 11, which missed by 0.02 eV on average, or as much as their size. Of the 16 classical barriers on the curves, 8 were under 0.1 eV, and the rest were 0.12 to 2.3 eV. So a high barrier or a small cross-section here doesn't show that the real capture is slow."}, "known_error": "A random sample, of 69 levels of 25 defects, was repeated in HSE06 in a cell about twice as large, at one k-point. In gaps over 2 eV the levels moved by 0.3% of the gap on average, the relaxation energies by 1.5% of their mean and the barriers by 5% of theirs. In narrower gaps those were 1.3%, 7% and 27%, the last mostly in a few cases. Cross-sections typically moved under twofold, but at worst by over 10⁵ (in Ge). By the later, fuller set of those repeats, about one in nine distances between the minima, and one in seven Huang–Rhys factors, moved by 10% or more. Searching 26 crossings in all coordinates changed their barriers by about 20% of their mean, and lowered 5 by over 0.1 eV. In a small cell, VASP's HSE06 repeated 172 sums of the two relaxation energies to 0.3% of their mean in the wider gaps, and to 0.5% in the narrower. In one more it ended in another electronic state, and was 55% higher. A barrier that rests on an extended curve is rough. Searching 61 defects again, with three times the random moves, found a lower state at 7 of their 183 stable charges (4%).", "definitions": "Q is the mass-weighted distance along the straight line from the higher charge's minimum (x = 0) to the lower's (x = 1). A charge's relaxation energy is its energy at the other's structure above its own minimum. Its phonon energy is from the cell's curvature along Q about that minimum, and its Huang–Rhys factor counts the phonons in its relaxation. A barrier on the curves is the least classical energy at which the two states meet, with the carrier at its band's edge. Tunnelling or a crossing off the line can make a real activation energy far lower, and a repulsive centre's field adds to it. Marcus's is (released − λ)²/4λ, for the mean relaxation energy λ, where the two are within twofold. A capture is inverted if it releases more than the final charge's relaxation energy. Light's energies are vertical ones, between the level and that band's edge. They're given where they lie in the gap and both charges keep the carrier on the defect, and don't show that it glows. A width is at half height, for a Gaussian. It takes one vibration along the line for all those in the cell, and so is narrower than they would give wherever soft and stiff ones both take part. A cross-section is for direct capture by many phonons alone, into one final structure, and is the coefficient over √(3kT/m), with the density-of-states mass. It leaves out capture through excited or hydrogen-like states, other vibrations, Auger capture and light, so a real one can be far larger. The carrier is taken to be in its band, though many oxides trap holes by themselves. A host's atom between the sites, with an empty site beside it, has sometimes just swung aside by about 1 Å, with its bonds whole. A small v is a vacancy.", "notes_with_values_in_HSE06_unless_they_name_another_method": ["In this host HSE06 traps a hole with no defect, about 0.11 eV from its band's edge. So a defect binds one only by as much as its level is deeper than that.", "Some of these results are doubtful; see the notes after them."], "band_gap_eV": {"HSE06": 5.72, "DD-r²SCAN": 6.58, "HISS": 6.58, "r²SCAN": 4.59}, "level_above_valence_band_eV": {"HSE06": 2.03, "DD-r²SCAN": 2.3, "HISS": 2.64, "r²SCAN": 0.99}, "distance_between_the_minima_u½Å": {"HSE06": 3.75, "DD-r²SCAN": 3.81, "HISS": 3.85, "r²SCAN": 3.85}, "longest_move_of_an_atom_Å": {"HSE06": 0.49, "DD-r²SCAN": 0.51, "HISS": 0.53, "r²SCAN": 0.49}, "part_of_each_relaxation_energy_from_ions_beyond_the_cell_eV": 0.28, "states": [{"charge": -1, "net_spin_μB": 0, "structure_in_HSE06": "One O lies between the sites, with 1 O at 1.46 Å, 1 Al at 1.89 Å and 2 Hf at 2.21 to 2.84 Å. One Al lies 0.47 Å from a 7-fold site of Hf, with 5 O at 1.79 to 1.99 Å. One Ca lies on a 7-fold site of Hf, with 6 O at 2.18 to 2.37 Å. A 3-fold site of O is empty, 1.14 Å from the O, 2.41 Å from the Al and 2.02 Å from the Ca.", "relaxation_energy_eV": {"HSE06": 2.52, "DD-r²SCAN": 2.65, "HISS": 3.24, "r²SCAN": 1.46}, "phonon_energy_meV": {"HSE06": 66, "DD-r²SCAN": 65, "HISS": 71, "r²SCAN": 58}, "Huang_Rhys_factor": {"HSE06": 38.0, "DD-r²SCAN": 40.0, "HISS": 45.0, "r²SCAN": 24.0}}, {"charge": -2, "net_spin_μB": 1, "structure_in_HSE06": "One Al lies 0.35 Å from a 7-fold site of Hf, with 6 O at 1.84 to 2.21 Å. One Ca lies on a 7-fold site of Hf, with 7 O at 2.18 to 2.57 Å. Those two atoms are 3.92 Å apart.", "relaxation_is_a_rough_one_from_an_extended_curve_in": "HSE06, HISS and r²SCAN", "relaxation_energy_eV": {"HSE06": 4.23, "DD-r²SCAN": 4.35, "HISS": 4.66, "r²SCAN": 3.83}, "phonon_energy_meV": {"HSE06": 38, "DD-r²SCAN": 37, "HISS": 37, "r²SCAN": 35}, "Huang_Rhys_factor": {"HSE06": 110.0, "DD-r²SCAN": 110.0, "HISS": 120.0, "r²SCAN": 110.0}}], "electron_capture": {"reaction": "Al_Hf–Ca_Hf(-1) + e⁻ → Al_Hf–Ca_Hf(-2)", "centre": "repulsive", "energy_released_eV": {"HSE06": 3.69, "DD-r²SCAN": 4.28, "HISS": 3.93, "r²SCAN": 3.59}, "barrier_rests_on_an_extended_curve_in": "HSE06, HISS and r²SCAN", "barrier_on_the_curves_eV": {"HSE06": 0.02, "DD-r²SCAN": 0.0, "HISS": 0.03, "r²SCAN": 0.0}, "Marcus's_barrier_eV": {"HSE06": 0.01, "DD-r²SCAN": 0.04, "HISS": 0.0}, "no_cross_section": "No usable electron–phonon coupling was obtained."}, "hole_capture": {"reaction": "Al_Hf–Ca_Hf(-2) + h⁺ → Al_Hf–Ca_Hf(-1)", "centre": "attractive", "energy_released_eV": {"HSE06": 2.03, "DD-r²SCAN": 2.3, "HISS": 2.64, "r²SCAN": 0.99}, "barrier_on_the_curves_eV": {"HSE06": 0.07, "DD-r²SCAN": 0.04, "HISS": 0.06}, "Marcus's_barrier_eV": {"HSE06": 0.14, "DD-r²SCAN": 0.1, "HISS": 0.11}, "no_cross_section": "No usable electron–phonon coupling was obtained."}, "agreement_between_methods": {"the_level_lies": {"in the gap's lower half": "HSE06, DD-r²SCAN, HISS and r²SCAN"}, "the_lower_barrier_on_the_curves_is": {"the electron's": "HSE06 and r²SCAN", "neither, within 0.05 eV or both too high": "DD-r²SCAN and HISS"}, "the_electron's_capture_is": {"not inverted": "HSE06, DD-r²SCAN, HISS and r²SCAN"}, "the_hole's_capture_is": {"not inverted": "HSE06, DD-r²SCAN, HISS and r²SCAN"}, "range_of_λ_among_the_hybrids_as_percent_of_its_mean": 16}, "atoms_in_HSE06": {"orbital_that_takes_the_carrier": "By Löwdin's projections at x = 0.4 and one k-point, which can make like atoms differ, it has 46% on O1 (mostly p) and 40% on O2 (mostly p), and 1% on the half of the atoms that is furthest from the defect.", "bonds_and_near_distances_that_change_most_Å_from_-1_to_-2": ["O1–O2 1.455 → 2.138", "O1–Ca1 3.154 → 2.571", "O1–Hf2 2.844 → 3.097", "O12–Al1 2.455 → 2.205", "Hf3–O2 2.247 → 2.105", "Hf2–O2 2.245 → 2.133"], "columns": "atom | place at x = 0, in Å from the defect's middle | move to x = 1, in Å | moments at x = 0 and 1, in μB | Bader charges likewise", "nearest_atoms": ["O1 | -0.93 -0.09 -0.47 | 0.46 0.11 0.12 | 0.00 0.56 | -0.81 -1.11", "Al1 | -1.00 -1.58 0.69 | 0.00 0.15 -0.01 | 0.00 0.01 | 2.58 2.59", "Ca1 | 1.83 1.34 0.04 | -0.10 -0.05 -0.01 | 0.00 0.02 | 1.60 1.60", "O2 | -2.18 -0.03 -1.22 | -0.17 0.07 -0.15 | 0.00 0.36 | -0.78 -1.15", "O3 | 0.65 -2.27 0.70 | -0.02 -0.01 0.05 | 0.00 0.01 | -1.49 -1.47", "O4 | -2.10 -2.72 1.65 | 0.01 0.01 -0.01 | 0.00 0.00 | -1.51 -1.49", "O5 | -0.35 -0.55 2.16 | 0.02 -0.02 0.12 | 0.00 0.01 | -1.46 -1.45", "O6 | -1.73 -2.57 -0.88 | 0.01 0.05 0.00 | 0.00 0.00 | -1.48 -1.48", "O7 | 0.60 2.98 0.78 | 0.01 0.03 0.00 | 0.00 0.00 | -1.36 -1.35", "Hf1 | -0.62 1.07 -2.32 | -0.03 -0.09 0.07 | 0.00 0.00 | 2.73 2.75", "O8 | 2.56 -0.17 1.51 | 0.00 -0.01 0.01 | 0.00 0.00 | -1.41 -1.41", "O9 | 1.03 2.05 -1.96 | -0.03 0.01 0.00 | 0.00 0.00 | -1.36 -1.36", "O10 | 3.00 -0.24 -1.22 | 0.00 -0.01 0.00 | 0.00 0.00 | -1.40 -1.40", "O11 | 3.48 2.58 -1.05 | -0.01 -0.02 0.01 | 0.00 0.00 | -1.41 -1.41", "O12 | -2.75 -0.05 1.47 | 0.12 -0.08 -0.08 | 0.00 0.00 | -1.41 -1.45", "Hf2 | -3.27 1.43 0.09 | 0.04 -0.05 -0.05 | 0.00 0.00 | 2.76 2.77", "Hf3 | -2.84 -1.67 -2.60 | 0.00 0.06 0.02 | 0.00 0.01 | 2.76 2.76"]}, "curves_in_HSE06": {"columns": "x | Q in u½Å | the cell's energy in eV above its own minimum, of Al_Hf–Ca_Hf(-1) | of Al_Hf–Ca_Hf(-2). Brackets mark a point that the curve leaves out, as one charge's electrons are changing their state there or before it, and a dash one that wasn't obtained.", "points": ["-0.46 | -1.74 | 2.662 | –", "-0.37 | -1.37 | 1.450 | –", "-0.26 | -0.97 | 0.635 | –", "-0.17 | -0.63 | 0.239 | (4.264)", "0.00 | 0.00 | 0.000 | (3.882)", "0.20 | 0.75 | 0.220 | 2.334", "0.40 | 1.50 | 0.713 | 1.159", "0.60 | 2.25 | 1.293 | 0.457", "0.80 | 3.00 | 1.828 | 0.103", "1.00 | 3.75 | 2.240 | 0.000", "1.23 | 4.61 | (2.545) | 0.113", "1.53 | 5.75 | (2.837) | 0.558", "1.89 | 7.08 | – | 1.395", "2.20 | 8.25 | – | 2.797"]}, "host_crystal": {"primitive_cell_Å": ["5.1136 0.0000 -0.0068", "0.0000 5.1816 0.0000", "-0.8647 0.0000 5.2237"], "supercell_matrix": [[-1, 2, -1], [1, 2, 1], [2, -1, -1]], "nearest_image_Å": 12.4, "means_over_directions_in_r²SCAN": {"optical_permittivity": 4.55, "static_permittivity": 17.6, "mean_longitudinal_optical_phonon_meV": 83}, "masses_of_one_band_and_valley_in_HSE06": {"electron": {"density_of_states": 1.6, "harmonic_mean": 1.3}, "hole": {"density_of_states": 3.1, "harmonic_mean": 2.7}}}, "notes_on_the_results": {"notes_with_values_in_HSE06_unless_they_name_another_method": ["At the other charge's structure Al_Hf–Ca_Hf(-1) has a lower electronic state than the one whose values are given: by 0.56 eV in HSE06 (net spin 2 μB), 0.67 eV in DD-r²SCAN (net spin 2 μB), 0.75 eV in HISS (net spin 0 μB) and 0.44 eV in r²SCAN (net spin 2 μB).", "Al_Hf–Ca_Hf(-2) is never the lowest charge (a negative U), by at least 0.10 eV: -1 and -3 are equal at 1.92 eV from the valence band's edge."]}, "run_times": ["HSE06 relaxation and search for lower electronic states in our DFT code, 3 runs (144 atoms): 31 to 39 s each on one H100.", "HSE06 in our DFT code: both charges' relaxations, the points of both curves, and the searches for lower electronic states (144 atoms): 278 s on one H100.", "HSE06 relaxation of the perfect supercell, and band edges in the primitive cell, in our DFT code (144 atoms): 19 s on one H200.", "HSE06 electron–phonon couplings with the band edges in our DFT code (144 atoms): 69 s on one H100.", "DD-r²SCAN in our DFT code: both charges' relaxations, the points of both curves, and the searches for lower electronic states (144 atoms): 345 s on one H100.", "DD-r²SCAN relaxation of the perfect supercell, and band edges in the primitive cell, in our DFT code (144 atoms): 17 s on one H200.", "HISS in our DFT code: both charges' relaxations, the points of both curves, and the searches for lower electronic states (144 atoms): 401 s on one H100.", "HISS relaxation of the perfect supercell, and band edges in the primitive cell, in our DFT code (144 atoms): 49 s on one H200.", "r²SCAN in our DFT code: both charges' relaxations, the points of both curves, and the searches for lower electronic states (144 atoms): 1,332 s on 32 vCPUs (Intel Xeon 6975P-C).", "r²SCAN relaxation of the perfect supercell, and band edges in the primitive cell, in our DFT code (144 atoms): 20 s on 32 vCPUs (AMD EPYC)."]}